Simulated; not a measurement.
{"formula": "Fe2AlB2", "space_group": "Cmmm", "property": "vacancy", "of": {"defect": "Fe vacancy", "charge": 0}, "method": {"name": "r²SCAN supercell, relaxed in a fixed cell", "program": "dft", "known_error": "In 25 pure metals the vacancy's energy was 0.3 eV from the measured one on average and up to 1.1 eV off; no alloy or metallic compound was checked, and of magnetic compounds only two oxides, whose O vacancies were 0.3 and 0.9 eV too high."}, "notes": ["It is in a ferromagnetic supercell of 100 atoms that repeats every 10.7 Å.", "In the compound the chemical potential of Fe is at most its element's, and wherever it is lower, the vacancy costs less by as much.", "The remaining notes are on the crystal's structure and ground state.", "r²SCAN puts the magnetic metals Cr, Fe and Co too low in energy beside many of their compounds, so one that has been made can seem unstable, most of all where that element is among its competing phases.", "r²SCAN can give a metal moments that are too large, or that the real one lacks, and can choose the wrong order."], "caution": "The crystal's structure or ground state is in some doubt; see the notes after the results.", "values": {"formation_energy_with_its_atom_put_in_its_element_eV": 1.59, "the_same_with_no_atom_moved_eV": 1.78, "element_as": "ferromagnetic bcc Fe (space group Im-3m)", "change_of_net_moment_muB": -3.8}, "structure": {"cell": {"a": 2.89, "b": 10.939, "c": 2.864}, "sites": [["Fe", "4i", 0, 0.1472, 0], ["Al", "2c", 0.5, 0, 0.5], ["B", "4j", 0, 0.2943, 0.5]], "relaxed_in": "r²SCAN", "starting_structure": "a measured one from the Crystallography Open Database"}, "ground_state": {"method": "r²SCAN", "program": "dft", "energy_above_hull_meV_per_atom": 5, "magnetic_order": "ferromagnetic"}, "notes_on_the_results": {"notes": ["Relaxing moves the nearest atoms: 6 B by 0.05 Å inwards on average.", "A learned potential (PET-OMat) gave DFT its first guess, and found no other low minimum by pushing the atoms around this vacancy.", "The remaining notes are on the crystal's structure and ground state.", "The crystal lies 5 meV per atom above another structure of this formula, one from our own calculations in space group Pbam."]}, "run_times": {"this_property": ["The learned potential PET-OMat, relaxations of a supercell with a vacancy (99 atoms, 1 defect position): 34 s on 16 vCPUs (Intel Xeon).", "r²SCAN relaxation in a fixed cell, 2 runs (16 k-points, spin-polarised): 97 s (100 atoms, 4 steps) and 1.8 min (99 atoms, 5 steps) on 16 vCPUs (AMD EPYC).", "r²SCAN single point, 3 runs (spin-polarised): from 40 s (5 atoms, 3,840 k-points) to 7.5 min (99 atoms, 192 k-points) on 16 vCPUs (AMD EPYC), summing to 9.4 min.", "r²SCAN single point (5 atoms, 320 k-points, spin-polarised): 6 s on 4 vCPUs (AMD EPYC).", "Together these used 3.6 vCPU-hours.", "Its runs, timed or not, include those on the perfect crystal, but not any shared ones behind its element's energy."]}}